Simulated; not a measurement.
{"step": "acac* → CH3C(O)CHC(CH2)O* + H*", "abbreviations": {"acac": "acetylacetonate, C5H7O2"}, "face": "IrSi(011)", "about": "Part of a network of reactions for the thermal atomic layer deposition of IrSi on itself. The slab was cut from the crystal at rev-vdW-DF2's lattice (a = 5.556, b = 3.295, c = 6.265 Å), and is 7.4 Å thick, with its lowest 50% of atoms held and Si outermost. In rev-vdW-DF2 it had the lowest surface energy, by only 1 to 3%, of 38 endings of 9 low-index faces that aren't polar, each in its smallest cell, at chemical potentials midway between those of the film's equilibria with its two neighbouring solids. In rev-vdW-DF2's tests of this slab with Cl, CO and an adatom, a finer k-mesh than the energies' moved an energy of adsorption by up to 0.03 eV (1.6%), and more held layers by 0.07 eV (4.1%), where the percentages are of those energies' mean size.", "method": "Plane-wave PAW DFT in our DFT code. rev-vdW-DF2 made the structures and vibrations, from starts that learned potentials proposed, and r²SCAN+rVV10, optB88-vdW and RPBE are single points on those structures. optB88-vdW is close kin to rev-vdW-DF2, so their agreement shows little, and RPBE has no dispersion, so it binds large fragments too weakly. A star marks what is adsorbed. Each fragment is alone in its cell on a clean face, where a film that grows is crowded and rough. Energies are electronic, with no zero-point energy unless they say so. The slab is Ir48Si48, with its lowest 48 atoms held, in a cell of 1.57 nm² by 25 Å, with a dipole correction. Its k-mesh is 2×2 shifted for structures and 2×2 shifted for energies, which are extrapolated from a Gaussian smearing of 0.2 eV. Each energy had a search for lower electronic states. rev-vdW-DF2's also tested for a magnet, and the other methods have spin only where it found one. Wavenumbers are with the slab held still, so by the reduced mass the stretch of a bond to one of its atoms is too low, by up to about half where that atom is much the lighter. Reactants and products are each at their lowest found, and apart, from runs that aren't among those timed here. Atoms count as bonded within 1.22 times the sum of their covalent radii plus 0.1 Å, and hollows of different stacking aren't told apart.", "search": "The learned potential PET-MAD began 18 scans and 40 guesses with the bonds half made, and refined the lowest, which it also tried at 24 other places. Another learned potential climbed from 32 copies of the lowest tops. DFT tried 4 of the lowest paths, and a lower one may exist. Moves between sites and conformers are taken to be faster than the step. One calculator jumped between all these structures, which is the likely cause of any warning on its trajectory's energy.", "known_errors": ["Against 15 barriers of small molecules on Ru, Rh, Ir and NiAl, derived from measurements (three are those of functionals that match molecular beams, one of them RPBE), the mean absolute error was 0.41 eV (46% of the mean size) in rev-vdW-DF2, 0.50 (55%) in r²SCAN+rVV10, 0.35 (39%) in optB88-vdW and 0.16 (18%) in RPBE. On average rev-vdW-DF2 put the 7 from the gas 0.56 eV (77%) too low, the 5 splittings on the surface 0.29 eV (31%) too low and the 3 recombinations 0.28 eV (22%) too high. In rev-vdW-DF2, 29 differences between them of over 0.2 eV (0.87 on average) were 58% off, and 86% had the right sign. So rev-vdW-DF2 missed our pass mark (0.2 eV and 25%, with differences under 50% off and 85% right in sign). RPBE met it. Trends between faces are barely tested. No measured case had a halogen, a precursor or a large ligand, or was on Mo or a silicide.", "A random 162 steps were searched again on PET-MAD alone, about three times as hard and from another seed. In rev-vdW-DF2 its top was over 0.1 eV lower (about 14% of a typical barrier) in 24, and that much higher in 11. Only 10 of the lower ones were converged saddles that lead to the products, and those were at most 0.5 eV lower.", "As a test of the program alone, VASP made r²SCAN+rVV10 single points on the same structures for 1099 steps of smaller fragments without spin. Its barriers differed from our DFT code's by a mean 0.004 eV (0.6% of their mean size), and by at most 0.03."], "outcome": "The top is a saddle that was converged on DFT's forces, with a negative curvature along its mode. DFT relaxations from its two sides gave the structures before and after it. Those could stop at 0.05 eV/Å, so either may be a shelf and no true minimum.", "top_above_the_reactants_eV": {"rev-vdW-DF2": 0.46, "r²SCAN+rVV10": 0.5, "optB88-vdW": 0.34, "RPBE": 0.2, "range": "0.30 eV, 80% of their mean size (0.16 eV without RPBE)"}, "reaction_energy_eV": {"rev-vdW-DF2": -0.31, "r²SCAN+rVV10": -0.55, "optB88-vdW": -0.17, "RPBE": -0.15, "range": "0.40 eV, 136% of their mean size (0.38 eV without RPBE)", "signs": "agree"}, "rates": {"about": "By transition-state theory, at kT/h over the highest in free energy of the top and the two sides, with no tunnelling, diffusion or count of equivalent paths. Where two fragments meet, a constant is per site, and is to be multiplied by both coverages. The adsorbate's atoms vibrate harmonically on a rigid slab, with imaginary modes and those under 50 cm⁻¹ raised to that, which understates the entropy of what is loosely bound.", "°C": [200, 300, 400], "forward": {"rev-vdW-DF2_zero_point_change_to_the_top_eV": -0.15, "rev-vdW-DF2_prefactor_over_the_top_at_300_°C_per_s": "4.0e+13", "log10_rate_constant_per_s": {"rev-vdW-DF2": [10.2, 10.8, 11.3], "r²SCAN+rVV10": [9.7, 10.5, 11.0], "optB88-vdW": [11.4, 11.9, 12.2], "RPBE": [12.9, 13.1, 13.1], "range": [3.2, 2.6, 2.1], "range_without_RPBE": [1.7, 1.4, 1.2]}}, "backward": {"rev-vdW-DF2_zero_point_change_to_the_top_eV": -0.04, "rev-vdW-DF2_prefactor_over_the_top_at_300_°C_per_s": "1.1e+14", "log10_rate_constant_per_s": {"rev-vdW-DF2": [6.2, 7.6, 8.6], "r²SCAN+rVV10": [3.2, 5.1, 6.5], "optB88-vdW": [8.9, 9.9, 10.5], "RPBE": [10.6, 11.3, 11.7], "range": [7.4, 6.2, 5.2], "range_without_RPBE": [5.7, 4.8, 4.0]}}}, "in_rev-vdW-DF2": {"apart": {"acac*": "C to 1 Ir (×3); O to 1 Si (×2)", "CH3C(O)CHC(CH2)O*": "C to 1 Si; C to 1 Ir (×3); O to 1 Si (×2)", "H*": "H to 1 Ir"}, "along_the_path": {"before": {"eV_against_the_top_on_the_structures_mesh": -0.12, "parting_C1–H3_Å": 1.11, "bonded": "O to 1 Si (×2)"}, "top": {"eV_against_the_top_on_the_structures_mesh": 0.0, "parting_C1–H3_Å": 1.42, "bonded": "H to 1 Ir; O to 1 Si (×2)"}, "after": {"eV_against_the_top_on_the_structures_mesh": -0.25, "parting_C1–H3_Å": 2.49, "bonded": "H to 1 Ir; O to 1 Si (×2)"}}, "at_the_top": {"bonds_to_the_slab_Å": {"H3–Ir(s)": [1.79], "O6–Si(s)": [1.73], "O14–Si(s)": [1.71]}, "own_bonds_Å": {"C1–C5": 1.4, "C5–O6": 1.35, "C5–C7": 1.44, "C7–C9": 1.36, "C9–C10": 1.49, "C9–O14": 1.36}, "bader_charge_e": -1.27, "bader_charges_e": {"C1": -0.07, "C5": 0.57, "O6": -1.32, "C7": -0.02, "C9": 0.55, "C10": 0.02, "O14": -1.35}, "work_function_eV": {"clean": 4.95, "with_it": 4.6}, "d_band_centre_of_the_bonded_atoms_when_clean_eV": -2.08, "largest_move_of_a_slab_atom_Å": 0.22, "wavenumbers_cm-1": "581i 58 83 129 133 162 209 229 321 342 390 443 485 535 556 605 631 671 783 856 922 937 984 1003 1013 1056 1115 1157 1233 1321 1352 1369 1407 1422 1511 1579 2906 2972 3033 3042 3083 3129", "structure_Å": "C1 0.00 0.00 2.40; H2 -0.07 -0.97 2.90; H3 -0.09 -0.31 1.01; H4 0.99 0.45 2.32; C5 -1.09 0.87 2.46; O6 -0.93 2.08 1.87; C7 -2.43 0.54 2.85; H8 -3.04 1.35 3.26; C9 -3.02 -0.67 2.61; C10 -4.40 -1.02 3.03; H11 -4.39 -1.98 3.58; H12 -4.85 -0.24 3.67; H13 -5.03 -1.17 2.14; O14 -2.38 -1.64 1.89; Ir(s) -0.35 -0.28 -0.76; Si(s) -0.98 2.00 0.14; Si(s) -2.30 -1.49 0.19"}}, "run_times": ["a search for a fragment's poses with the learned potential PET-MAD (110 atoms): 2,008 s on 16 vCPUs (Intel Xeon).", "a search for a step's saddles with the learned potential PET-MAD (110 atoms): 831 s on 16 vCPUs (AMD EPYC).", "rev-vdW-DF2 search for a saddle and its ends in our DFT code, with the learned potential PET-MAD choosing the steps, 2 runs (110 atoms): 522 to 1,225 s each on 16 vCPUs (AMD EPYC).", "rev-vdW-DF2 relaxation of a slab in our DFT code (96 atoms): 55 s on 16 vCPUs (AMD EPYC).", "rev-vdW-DF2 single point on a slab in our DFT code, with a search for lower electronic states, 3 runs (96 to 110 atoms): 29 to 366 s each on 16 vCPUs (AMD EPYC).", "r²SCAN+rVV10 single point on a slab in our DFT code, with a search for lower electronic states, 2 runs (96 to 110 atoms): 116 to 491 s each on 16 vCPUs (AMD EPYC, Intel Xeon).", "optB88-vdW single point on a slab in our DFT code, with a search for lower electronic states, 2 runs (96 to 110 atoms): 31 to 108 s each on 16 vCPUs (AMD EPYC, Intel Xeon).", "RPBE single point on a slab in our DFT code, with a search for lower electronic states, 2 runs (96 to 110 atoms): 21 to 63 s each on 16 vCPUs (AMD EPYC, Intel Xeon).", "searches for saddles and their ends with a learned potential, and not DFT (110 atoms): 8 s on one shared H100.", "rev-vdW-DF2 force constants of an adsorbate by finite differences in our DFT code, 3 runs (110 atoms): 484 to 1,040 s each on 16 vCPUs (AMD EPYC, Intel Xeon)."]}